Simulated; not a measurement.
{"formula": "Ba3Ag2Au3", "space_group": "Cmcm", "property": "Mössbauer parameters", "of": {"nucleus": "197Au"}, "method": {"name": "r²SCAN", "program": "dft", "known_error": "Those of linear gold(I) were 11 to 38% too small, and those of square-planar gold(III) up to 1.9 mm/s off, most of all where the measured one is near zero."}, "notes": ["Spin–orbit coupling is left out, which can move the gradients at and beside Au. In our tests it moved some heavy elements' by next to nothing, and Bi's in Bi₂Se₃ by over half.", "Where the asymmetry is near 1, the signs and Vzz's axis say little.", "The line was fitted to shifts from −1.47 to +2.45 mm/s, so one outside that range may be further off."], "values": {"sites": {"Au1": {"isomer_shift_mm_per_s": null, "quadrupole_splitting_mm_per_s": -1.79, "Vzz_1e21_V_per_m2": -15.1, "asymmetry": 0.88, "Vzz_axis": "along c"}, "Au2": {"isomer_shift_mm_per_s": null, "quadrupole_splitting_mm_per_s": 2.59, "Vzz_1e21_V_per_m2": 24.4, "asymmetry": 0.08, "Vzz_axis": "at 85° to its shortest bond (to Ag)"}}}, "structure": {"cell": {"a": 4.793, "b": 11.913, "c": 16.916}, "sites": [["Ba", "4c", 0, 0.1075, 0.25], ["Ba", "8f", 0, 0.3845, 0.0933], ["Ag", "8f", 0, 0.3187, 0.612], ["Au", "4c", 0, 0.8185, 0.25], ["Au", "8f", 0, 0.0959, 0.0498]], "relaxed_in": "r²SCAN", "starting_structure": "a calculated one from the Alexandria database"}, "ground_state": {"method": "r²SCAN", "program": "dft", "energy_above_hull_meV_per_atom": 16, "magnetic_order": "none"}, "notes_on_the_results": {"notes": ["The parameters are for atoms at rest. Velocities are for the γ ray of 77.3 keV. The splitting has the sign of eQVzz, for the ground level's tabulated quadrupole moment Q of +547 mb (Stone, IAEA, INDC(NDS)-0833, 2021). A site's number counts its element's sites in the structure's order.", "At Au1 the isomer shift comes out as +6.01 mm/s.", "At Au2 the isomer shift comes out as +5.93 mm/s.", "By Löwdin's projections in the DFT code, Au1's d orbitals hold 9.75 electrons, and dxy + dx²−y² − (dxz + dyz)/2 − dz² is 0.00, with z along the axis of Vzz; Au2's d orbitals hold 9.75 electrons, and dxy + dx²−y² − (dxz + dyz)/2 − dz² is 0.00, with z along the axis of Vzz. These counts move charge from anions to cations, so they compare only between sites with like neighbours, and to about 0.03 electron. A positive imbalance makes Vzz more positive, but uneven p orbitals, which aren't counted, often outweigh it.", "The isomer shift is against a source in Pt, from the density at the nucleus by a straight line that is fitted to the measured shifts of 12 sites. It misses those by nearly a fifth of their range, so the shift isn't given as a value."]}, "run_times": {"this_property": ["r²SCAN single point with electric field gradients (16 atoms, 480 k-points): 3.5 min on 4 vCPUs (Intel Xeon).", "r²SCAN single point with electric field gradients on a coarser k-mesh as a check (16 atoms, 216 k-points): 69 s on 4 vCPUs (Intel Xeon).", "r²SCAN single point (16 atoms, 216 k-points): 58 s on 16 vCPUs (Intel Xeon).", "Together these used 34 vCPU-minutes."]}}